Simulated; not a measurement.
{"formula": "Y3MgRu2", "space_group": "P4/mmm", "property": "electric field gradients and quadrupole couplings", "method": {"name": "r²SCAN", "program": "dft", "known_error": "In our tests on 74 crystals, 83 quadrupole couplings of various elements lay typically 10% from the measured ones, and within 25% four times in five, though small ones can be far off."}, "notes": ["The gradients are for atoms at rest. Vzz is the tensor's principal value of largest size. A coupling is the size of eQVzz/h, for the isotope's tabulated quadrupole moment Q (Stone, IAEA, INDC(NDS)-0833, 2021). A site's number counts its element's sites in the structure's order."], "caution": "Some of these results are doubtful; see the notes after them.", "structure": {"cell": {"a": 3.426, "c": 11.543}, "sites": [["Y", "1a", 0, 0, 0], ["Y", "2g", 0, 0, 0.2882], ["Mg", "1d", 0.5, 0.5, 0.5], ["Ru", "2h", 0.5, 0.5, 0.1527]], "relaxed_in": "r²SCAN", "starting_structure": "a calculated one, made by putting other elements into a structure from the Materials Project or the Crystallography Open Database and relaxing it with the learned potential PET-OMat"}, "values": {"sites": {"Y1": {"Vzz_1e21_V_per_m2": -0.8, "asymmetry": 0.0}, "Y2": {"Vzz_1e21_V_per_m2": 2.7, "asymmetry": 0.0}, "Mg": {"Vzz_1e21_V_per_m2": -0.05, "asymmetry": 0.0, "Vzz_axis": "along c", "isotope": "25Mg", "quadrupole_coupling_size_MHz": 0.259, "highest_NQR_line_MHz": 0.078}, "Ru": {"Vzz_1e21_V_per_m2": 2.11, "asymmetry": 0.0, "isotope": "101Ru", "quadrupole_coupling_size_MHz": 23.5, "highest_NQR_line_MHz": 7.05}}}, "ground_state": {"method": "r²SCAN", "program": "dft", "energy_above_hull_meV_per_atom": 0, "magnetic_order": "none"}, "notes_on_the_results": {"notes": ["At Y1, Y2 and Ru, a coarser mesh of k-points may change the gradient by up to a quarter, or by 0.04 × 10²¹ V/m² where it is small."]}, "run_times": {"this_property": ["r²SCAN single point with electric field gradients (6 atoms, 2,890 k-points): 11 s on 16 vCPUs (AMD EPYC).", "r²SCAN single point with electric field gradients (6 atoms, 1,352 k-points): 20 s on 4 vCPUs (AMD EPYC).", "Together these used 4.3 vCPU-minutes."]}}